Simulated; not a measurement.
{"formula": "CdGeAs2", "space_group": "I-42d", "property": "the elastic constants, and the bulk, shear and Young's moduli", "method": {"name": "small strains, starting from the crystal as relaxed in vdW-DF2", "program": "VASP 6.6.1", "run_in": "vdW-DF2", "as_run": ["VASP strained the relaxed crystal, in vdW-DF2."], "in_general": "The cell is strained slightly along each independent direction, its atoms are relaxed, and the elastic constants are read from the stresses, in the ground state's own method and magnetic order. The moduli are Hill's means for a dense polycrystal at 0 K. They say how a perfect crystal gives at first, and nothing of when it yields or breaks. Our DFT code, VASP or ABINIT gives the forces and stresses, and our own scripts fit the constants to them. Outside our DFT code they also relax the atoms, and they correct VASP's stress for its cutoff."}, "notes": ["VASP strained the relaxed crystal, in vdW-DF2."], "values": {"bulk_modulus_in_GPa": 40, "shear_modulus_in_GPa": 22, "Young's_modulus_in_GPa": 56}, "structure": {"cell": {"a": 6.249, "c": 11.859}, "sites": [["Cd", "4a", 0, 0, 0], ["Ge", "4b", 0, 0, 0.5], ["As", "8d", 0.276, 0.25, 0.125]], "relaxed_in": "vdW-DF2", "starting_structure": "a calculated one from the Materials Project"}, "notes_on_the_results": {"notes": ["Elastic constants in GPa (atoms relaxed under strains of about 1%, x along a and y in the plane of a and b): C₁₁ = 62.0, C₁₂ = 29.9, C₁₃ = 31.2, C₃₃ = 55.6, C₄₄ = 29.6, C₆₆ = 27.4.", "A polycrystal, by Hill's mean: bulk modulus 40.4 GPa, shear modulus 21.9 GPa, Young's modulus 55.6 GPa, Poisson's ratio 0.27."]}, "run_times": {"this_calculation": ["The learned potential PET-OMat, finite-difference Hessian to precondition DFT's relaxation, 4 runs (8 atoms): 12 to 14 s each on 4 vCPUs (AMD EPYC), summing to 52 s.", "VASP, vdW-DF2 relaxation in a fixed cell for the elastic constants, 4 runs (8 atoms, 11×11×11 k-mesh, 3 steps): 10 to 43 min each on 16 vCPUs, summing to 1.7 h.", "Together these used 27 vCPU-hours."]}}